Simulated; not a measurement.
{"material": "R-3c InF₃(10-14) on Fddd RuAl₂(101)", "family": "junctions of semiconductors and insulators", "design": {"substrate": "RuAl2", "film": "InF3", "fit": 1}, "method": "One abrupt interface between two stoichiometric slabs in vacuum, at 0 K, with the film strained to the substrate. Indices are on the axes of each space group's standard setting. Each crystal was relaxed beforehand in r²SCAN+rVV10 in VASP. The learned potential PET-MAD ranked its faces and endings, and with D3 chose the arrangement, and but for magnetic metals and some other magnets set the film's thinning and inner displacements and each slab's far face, which DFT holds as they are. r²SCAN+rVV10 in our DFT code (PAW, 480 eV, dipole correction) relaxed up to 6 Å on each side of the interface, and the same atoms of each slab alone, for up to three pairs of endings. The values are those of the pair with the highest work of separation less the cost of its two cuts, which is the potential's less what the bare slabs gain in DFT. Band edges are those of the unstrained bulk crystals in HSE06, plus any spin–orbit shift from r²SCAN in VASP, lined up by the atoms' potentials in each slab's middle, and followed to the interface along any field there.", "check_against_measurements": {"summary": "The valence offsets were compared with published measurements on 103 pairs, whatever face was measured, and the conduction offsets on 40, many of them derived from measured gaps. They were 0.91 and 0.93 eV off (root mean square). Half of the valence offsets were within 0.38 eV, but 19 missed by over 1 eV, and the worst by 3.9 eV. Sorted afterwards, those with a face that is said to be made neutral by a partly filled plane, or with a warning of a field, did no better than predicting no change, and those with a gap of over 6 eV were about 1.2 eV off. The work and the dipole are unchecked. About a fifth of the library was added after this comparison: most of its magnets, ordered alloys and semimetals, every crystal of over 24 atoms, and those with Pr, Nd or a noble gas.", "properties": {"valence offset": {"bar": "missed, with a mean error in a change of 0.92 eV, against a bar of 0.35 and 1.76 for predicting no change", "least_change_taken_as_resolved": "0.95 eV"}, "conduction offset": {"bar": "missed, with a mean error in a change of 0.70 eV, against a bar of 0.35 and 1.42 for predicting no change", "least_change_taken_as_resolved": "0.95 eV"}}}, "known_limit": "Our DFT code often warns that a k-mesh, which is shifted off Γ, lacks the crystal's symmetry. For 107 bulk crystals with that warning, the HSE06 gaps were within 0.1 eV of VASP's. Its effect on the slabs is untested.", "warnings": ["Nothing tests how far the two crystals would react in time, or whether this interface could be grown. Other faces, endings or oxygen contents can give very different values."], "caution": "Some of these results are doubtful; see the notes after them.", "substrate": {"formula": "RuAl2", "space_group": "Fddd", "lattice_lengths_A": [4.699, 7.963, 8.772], "face": "(101)", "cells_in_the_ending": 1, "outer_planes_before_relaxing": "Ru₂Al₄, Ru₂Al₄ at 2.1 Å", "on_the_relaxed_bare_face": "each element's outermost atom lies at a depth of 0.0 Å for Al and 0.3 Å for Ru", "hse06_gap_eV": 0.59, "r2scan_rvv10_gap_without_spin_orbit_coupling_eV": 0.18, "spin_orbit_coupling_included": true, "bare_ionisation_energy_eV": 4.59, "bare_electron_affinity_eV": 3.99}, "film": {"formula": "InF3", "space_group": "R-3c", "lattice_lengths_A": [5.083, 5.083, 14.821], "face": "(10-14)", "cells_in_the_ending": 1, "outer_planes_before_relaxing": "F₂, In₂F₂ at 1.0 Å, F₂ at 1.9 Å, F₂ at 2.8 Å", "on_the_relaxed_bare_face": "each element's outermost atom lies at a depth of 0.0 Å for F and 1.4 Å for In", "note": "The lattice lengths are the unstrained crystal's, and the bare levels the strained film's.", "hse06_gap_eV": 6.44, "r2scan_rvv10_gap_without_spin_orbit_coupling_eV": 5.04, "spin_orbit_coupling_included": true, "bare_ionisation_energy_eV": 12.35, "bare_electron_affinity_eV": 5.91}, "fit": "1 cell of InF₃(10-14) on 1 of RuAl₂(101), with [1-210] along [10-1], in 39.6 Å² and 122 atoms; the film is strained by +3.8% and −2.1% in the plane and +0.8% along its normal", "values": {"valence_offset_eV": -5.05, "conduction_offset_eV": 0.8, "work_of_separation_J_per_m2": 2.08, "shortest_distance_across_A": 1.75, "interface_dipole_eV": 2.72, "alignment": "straddling (type I), with the lower conduction edge in RuAl₂ and the higher valence edge in RuAl₂"}, "standard_errors": {}, "definitions": {"valence_offset_eV": "The film's valence edge less the substrate's.", "conduction_offset_eV": "The film's conduction edge less the substrate's.", "work_of_separation_J_per_m2": "The energy to part the interface into two relaxed slabs, with the film still strained.", "shortest_distance_across_A": "The shortest distance between an atom of the substrate and one of the film.", "interface_dipole_eV": "How far joining raises the film's levels against the substrate's, from where a common vacuum level puts them."}, "search": ["the learned potential PET-MAD, with D3's dispersion, relaxed 32 placings, and has a work of separation of 2.42 J/m² for this one", "RuAl₂ ends, before relaxing and in one cell of its face, in Ru₂Al₄, Ru₂Al₄ at 2.1 Å", "InF₃ ends, before relaxing and in one cell of its face, in F₂, In₂F₂ at 1.0 Å, F₂ at 1.9 Å, F₂ at 2.8 Å"], "other_endings": [], "bonding": "shortest distance across 1.75 Å (F–Al, the film's atom first); contacts within 1.17 times their covalent radii and 0.7 Å of both atoms' shortest: F–Al 10.1 per nm² at 1.75–1.96 Å, In–Ru 5.0 per nm² at 2.73–2.83 Å", "structure": {"cell_A": [[4.976, 0.0, 0.0], [0.0, 7.963, 0.0], [0.0, 0.0, 56.0]], "symbols": "Ru Ru Al Al Al Al Ru Ru Al Al Al Al Ru Ru Al Al Al Al Ru Ru Al Al Al Al Ru Ru Al Al Al Al Ru Ru Al Al Al Al Ru Ru Al Al Al Al Ru Ru Al Al Al Al Ru Ru Al Al Al Al Ru Ru Al Al Al Al Ru Ru Al Al Al Al F F In In F F F F F F In In F F F F F F In In F F F F F F In In F F F F F F In In F F F F F F In In F F F F F F In In F F F F", "substrate_atoms": 66, "positions_from_the_learned_potential_A": [[3.59, 5.94, 7.43], [1.1, 4.01, 7.42], [3.57, 3.38, 7.09], [1.08, 6.58, 7.09], [3.67, 0.45, 7.22], [1.19, 1.53, 7.22], [2.51, 1.97, 9.37], [0.03, 0.02, 9.36], [2.47, 7.29, 9.28], [4.96, 2.66, 9.28], [2.56, 4.58, 9.34], [0.07, 5.37, 9.34], [1.41, 5.97, 11.43], [3.9, 3.98, 11.42], [1.4, 3.33, 11.38], [3.89, 6.62, 11.38], [1.45, 0.63, 11.38], [3.93, 1.36, 11.38], [0.3, 1.99, 13.47], [2.79, 0.0, 13.47], [0.3, 7.33, 13.47], [2.79, 2.62, 13.47], [0.3, 4.61, 13.47], [2.79, 5.34, 13.47], [4.17, 5.97, 15.54], [1.68, 3.98, 15.54], [4.17, 3.35, 15.54], [1.68, 6.6, 15.54], [4.17, 0.63, 15.54], [1.68, 1.36, 15.54], [3.06, 1.99, 17.61], [0.57, 0.0, 17.61], [3.06, 7.33, 17.61], [0.57, 2.62, 17.61], [3.06, 4.61, 17.61], [0.57, 5.34, 17.61], [1.95, 5.97, 19.68], [4.44, 3.98, 19.68], [1.95, 3.35, 19.68], [4.44, 6.6, 19.68], [1.95, 0.63, 19.68], [4.44, 1.36, 19.68], [0.84, 1.99, 21.75], [3.33, 0.0, 21.75], [0.84, 7.33, 21.75], [3.33, 2.62, 21.75], [0.84, 4.61, 21.75], [3.33, 5.34, 21.75], [4.71, 5.98, 23.77], [2.21, 3.98, 23.79], [4.72, 3.35, 23.87], [2.23, 6.61, 23.84], [4.67, 0.64, 23.82], [2.18, 1.37, 23.84], [3.61, 1.95, 25.84], [1.12, 0.04, 25.83], [3.69, 7.27, 25.9], [1.2, 2.72, 26.0], [3.48, 4.55, 25.93], [1.01, 5.4, 25.9], [2.55, 6.07, 27.79], [4.89, 4.03, 27.85], [2.35, 3.59, 28.53], [0.11, 6.61, 28.16], [2.46, 0.5, 27.8], [4.91, 1.65, 27.92], [4.74, 7.41, 48.91], [2.25, 3.42, 48.87], [3.43, 3.87, 47.41], [3.6, 7.85, 47.41], [4.16, 1.9, 47.34], [2.88, 5.88, 47.34], [1.84, 0.49, 46.5], [0.22, 4.47, 46.5], [2.7, 3.56, 45.49], [4.34, 7.54, 45.5], [1.06, 0.28, 44.56], [1.0, 4.26, 44.56], [1.69, 6.24, 44.56], [0.37, 2.26, 44.56], [4.3, 5.0, 43.61], [2.73, 1.02, 43.61], [0.23, 0.03, 42.67], [1.83, 4.01, 42.67], [3.52, 4.75, 41.71], [3.52, 0.76, 41.71], [4.21, 2.76, 41.71], [2.82, 6.74, 41.71], [1.83, 1.49, 40.75], [0.23, 5.48, 40.75], [2.72, 4.5, 39.81], [4.32, 0.52, 39.81], [1.03, 1.25, 38.85], [1.03, 5.23, 38.85], [1.72, 7.22, 38.85], [0.34, 3.24, 38.85], [4.32, 5.96, 37.89], [2.71, 1.98, 37.89], [0.23, 1.0, 36.95], [1.83, 4.99, 36.95], [3.52, 5.72, 35.99], [3.52, 1.74, 35.99], [4.21, 3.73, 35.99], [2.82, 7.71, 35.99], [1.83, 2.46, 35.03], [0.23, 6.45, 35.03], [2.61, 5.51, 34.08], [4.48, 1.51, 34.14], [1.33, 1.98, 33.13], [0.74, 6.1, 33.1], [1.74, 7.93, 33.18], [0.73, 3.98, 32.81], [4.14, 7.32, 32.08], [3.11, 2.36, 32.02], [0.56, 1.68, 31.25], [1.24, 6.2, 31.1], [3.17, 6.53, 30.4], [4.41, 3.28, 30.57], [3.84, 4.97, 31.64], [2.31, 1.61, 29.14], [2.02, 3.81, 30.22], [4.96, 0.34, 29.14]], "relaxed_positions_A": [[3.59, 5.94, 7.43], [1.1, 4.01, 7.42], [3.57, 3.38, 7.09], [1.08, 6.58, 7.09], [3.67, 0.45, 7.22], [1.19, 1.53, 7.22], [2.51, 1.97, 9.37], [0.03, 0.02, 9.36], [2.47, 7.29, 9.28], [4.96, 2.66, 9.28], [2.56, 4.58, 9.34], [0.07, 5.37, 9.34], [1.41, 5.97, 11.43], [3.9, 3.98, 11.42], [1.4, 3.33, 11.38], [3.89, 6.62, 11.38], [1.45, 0.63, 11.38], [3.93, 1.36, 11.38], [0.3, 1.99, 13.47], [2.79, 0.0, 13.47], [0.3, 7.33, 13.47], [2.79, 2.62, 13.47], [0.3, 4.61, 13.47], [2.79, 5.34, 13.47], [4.17, 5.97, 15.54], [1.68, 3.98, 15.54], [4.17, 3.35, 15.54], [1.68, 6.6, 15.54], [4.17, 0.63, 15.54], [1.68, 1.36, 15.54], [3.06, 1.99, 17.61], [0.57, 0.0, 17.61], [3.06, 7.33, 17.61], [0.57, 2.62, 17.61], [3.06, 4.61, 17.61], [0.57, 5.34, 17.61], [1.95, 5.97, 19.68], [4.44, 3.98, 19.68], [1.95, 3.35, 19.68], [4.44, 6.6, 19.68], [1.95, 0.63, 19.68], [4.44, 1.36, 19.68], [0.84, 1.99, 21.75], [3.33, 0.0, 21.75], [0.84, 7.33, 21.75], [3.33, 2.62, 21.75], [0.84, 4.61, 21.75], [3.33, 5.34, 21.75], [4.72, 5.98, 23.79], [2.22, 3.99, 23.82], [4.73, 3.35, 23.85], [2.24, 6.62, 23.83], [4.68, 0.64, 23.82], [2.18, 1.38, 23.84], [3.63, 1.95, 25.83], [1.13, 0.05, 25.86], [3.71, 7.26, 25.9], [1.22, 2.74, 26.0], [3.52, 4.52, 25.92], [1.02, 5.42, 25.9], [2.61, 6.03, 27.8], [4.86, 4.06, 27.94], [2.29, 3.6, 28.58], [0.17, 6.69, 28.09], [2.51, 0.5, 27.8], [4.96, 1.64, 27.89], [4.86, 7.34, 49.02], [2.36, 3.34, 48.98], [3.55, 3.79, 47.52], [3.71, 7.78, 47.53], [4.28, 1.82, 47.45], [3.0, 5.8, 47.45], [1.95, 0.41, 46.62], [0.33, 4.4, 46.61], [2.81, 3.48, 45.61], [4.46, 7.46, 45.62], [1.18, 0.2, 44.68], [1.11, 4.18, 44.67], [1.8, 6.16, 44.68], [0.49, 2.18, 44.68], [4.41, 4.93, 43.73], [2.85, 0.94, 43.73], [0.34, -0.04, 42.78], [1.94, 3.94, 42.78], [3.63, 4.67, 41.82], [3.63, 0.69, 41.82], [4.32, 2.68, 41.82], [2.94, 6.66, 41.83], [1.94, 1.41, 40.87], [0.34, 5.4, 40.86], [2.83, 4.42, 39.92], [4.43, 0.44, 39.92], [1.14, 1.17, 38.97], [1.15, 5.15, 38.97], [1.84, 7.15, 38.97], [0.45, 3.16, 38.97], [4.43, 5.88, 38.01], [2.83, 1.9, 38.0], [0.34, 0.93, 37.07], [1.94, 4.91, 37.06], [3.63, 5.64, 36.11], [3.63, 1.66, 36.11], [4.32, 3.65, 36.11], [2.94, 7.63, 36.11], [1.94, 2.39, 35.15], [0.34, 6.37, 35.15], [2.76, 5.49, 34.2], [4.57, 1.45, 34.26], [1.41, 1.94, 33.24], [0.85, 6.05, 33.2], [1.82, 7.9, 33.35], [0.87, 3.95, 33.12], [4.24, 7.16, 32.14], [3.17, 2.26, 32.11], [0.63, 1.61, 31.37], [1.45, 6.18, 31.24], [3.34, 6.32, 30.42], [4.4, 3.06, 30.54], [4.11, 4.79, 31.65], [2.35, 1.56, 29.18], [2.09, 3.76, 30.31], [4.92, 0.35, 29.16]], "largest_force_eV_per_A": 0.074}, "notes_on_the_results": {"warnings": ["Alone, the slab of RuAl₂ has states deep in its gap, as a face that isn't fully reconstructed does. Its bare levels, the dipole and the work may therefore be far from a real surface's, and so may the line-up where the crystals hardly bond.", "The joined cell has next to no gap in r²SCAN, so the offsets depend on how the states there are filled.", "The joined cell has rearranged, moving an atom of F in InF₃ by 1.6 Å, and another search could end elsewhere.", "The crystals have begun to react or mix, and the values include that. These atoms have lost at least half of their shortest bonds to their own crystal, and are bonded to the other: 2 F of InF₃ (from In to Al).", "The calculated cell of InF₃ differs in shape from its measured one by over 5%, so the fit and the strains may not be the real crystal's."]}, "run_times": ["structure search with the learned potential PET-MAD and D3 (122 atoms): 229 s on 16 vCPUs (Intel Xeon).", "r²SCAN+rVV10 potentials and edges of a bulk crystal in our DFT code, 2 runs (6 to 8 atoms): 6 to 10 s each on 16 vCPUs (AMD EPYC).", "HSE06 band edges of a bulk crystal in our DFT code, 2 runs (6 to 8 atoms): 8 to 12 s each on 16 vCPUs (Intel Xeon).", "r²SCAN+rVV10 relaxation of a slab in our DFT code, 3 runs (56 to 122 atoms): 52 to 735 s each on 16 vCPUs (AMD EPYC, Intel Xeon).", "r²SCAN+rVV10 single point of a slab in our DFT code, 3 runs (56 to 122 atoms): 35 to 197 s each on 16 vCPUs (AMD EPYC, Intel Xeon)."]}